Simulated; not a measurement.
{"reaction": "In(NMe2)(OH)2 → In(NMe2)(OH) + OH", "what": "Loss of OH from (dimethylamido)dihydroxoindium as a radical, in the gas", "ligands": {"NMe2": "dimethylamido", "OH": "hydroxo"}, "about": "Each species is calculated as one uncharged molecule in vacuum, in its lowest form found, whatever its form in a real solid, liquid or vapour. Molecules are chosen to fill series, and some have never been made.", "series": ["Loss of OH from M(NMe2)(OH)2 as a radical, in the gas", "Loss of X from In(NMe2)X2 as a radical, in the gas", "Loss of OH from In(OH)2Z as a radical, in the gas", "Loss of OH from In(OH)ₙ(NMe2)₃₋ₙ as a radical, in the gas"], "method": {"program": "The DFT code, in Gaussian basis sets, with all electrons and scalar relativity (X2C).", "structures": "Shapes, conformers and spins were searched with the learned potential OrbMol-v2. The lowest few of each spin were then relaxed in PBE0-D3(BJ), which also gave the harmonic vibrations. That used x2c-TZVPPall on C and H, and the energies' basis on other atoms.", "energies": "Single points on those structures, each with a search for lower electronic states, in x2c-TZVPPall (quadruple zeta from K on) with added diffuse functions, and with no counterpoise correction. Open shells are unrestricted, and so is a singlet where that lowers it. Each species has the spin that is lowest in ωB97M-V, which is the main method. ωB97M(2) is a double hybrid.", "CCSD(T)": "On restricted Hartree–Fock orbitals, in x2c-TZVPPall, plus MP2's change on going to x2c-QZVPPall with added diffuse functions. Hf to Hg instead have cc-pwCVTZ-PP and cc-pwCVQZ-PP, with core potentials. The valence is correlated, with any shells just under it, and the rest is frozen. It isn't extrapolated to a complete basis.", "thermal_terms": "An ideal gas at 1 bar, of rigid rotors with PBE0-D3(BJ)'s unscaled harmonic vibrations. The entropy of modes under about 100 cm⁻¹ is damped by Grimme's formula. Only one conformer counts, so entropies and free energies of floppy molecules are rough. All the methods share these terms, and the spin–orbit shift.", "charges_and_bond_orders": "Intrinsic charges and spin populations come from the DFT code's own form of intrinsic atomic orbitals, and bond orders are Wiberg–Mayer indices in similar orbitals.", "spin_orbit_coupling": "Its shift is that of self-consistent two-component PBE0, in a triple-zeta basis with spin–orbit core potentials on heavy atoms. A light degenerate radical has its first-order lowering instead, and a free F, Cl or Br atom has its hydride's shift plus that lowering (an atom's from the DFT code's built-in PBE atom)."}, "check_against_measurements": "This reaction counts as unchecked, as the check had too few cases like it. On 36 measured main-group bond enthalpies (nearly all to H, halogens or alkyls, and none of them to Ga or In), ωB97M-V is off by a mean of 10 kJ/mol (3.1%), and passes the marks that were set beforehand.", "check_of_the_search": "Of 139 random reactions that were searched again, with 2.5 times the effort and other random starts, 0 of 263 species and 2 of 32 saddles came out over 4 kJ/mol lower. The largest fall in a barrier was 41 kJ/mol (13%). The reaction enthalpies moved by a mean of 0.1 kJ/mol (0.04%). That leaves out 1 whose repeat hadn't ended.", "doubts": ["Some of these results are doubtful; see the notes after them."], "products_less_reactants": {"enthalpy_at_298_K_kJ_per_mol": {"ωB97M-V": 355.0, "PBE0-D3(BJ)": 330.7, "r²SCAN-D4": 320.9, "ωB97M(2)": 359.5, "CCSD(T)": 354.2}, "agreement": "The 5 values agree on its sign. They span 39 kJ/mol, or 11% of ωB97M-V's.", "its_parts_kJ_per_mol": {"ωB97M-V electronic energy": 367.1, "spin–orbit shift": -0.8, "PBE0-D3(BJ) zero-point energy": -14.7, "heating to 298 K": 3.3}, "PBE0-D3(BJ)_entropy_at_298_K_J_per_mol_K": 156, "ωB97M-V_Gibbs_energy_at_1_bar_kJ_per_mol": {"298 K": 308, "500 K": 275, "700 K": 242}, "D3(BJ)_dispersion's_part_of_PBE0's_value_kJ_per_mol": 2.4}, "the_broken_bond_in_PBE0-D3(BJ)": {"ligand": "OH", "distances_Å": {"In–O": 1.986}, "bond_order": 0.79, "relaxed_force_constant_N_per_m": 290, "ligand's_intrinsic_charge_e": -0.49, "ligand's_Bader_charge_e": -0.64, "electronic_energy_to_part_the_unrelaxed_fragments_kJ_per_mol": 353, "their_relaxation_afterwards_kJ_per_mol": {"the rest": -11, "the ligand": 0}}, "ceilings_on_the_rate": {"method": "A rough ceiling, as no path was searched: the equilibrium constant, times the rate at which the two products would rejoin if every collision of hard spheres 5 Å across did so, and at most kT/h. A barrier to rejoining, a change of spin or the need to line up makes the real rate lower, perhaps by powers of ten. It's the forward rate alone, in the high-pressure limit, so a small molecule at a reactor's pressure can be far slower, and a surface far faster. The rates aren't checked against measurements, and an error of 10 kJ/mol changes one 8-fold at 300 °C. The methods share their entropies, whose error can be tenfold too, and isn't in the spread.", "200 °C": {"log10_of_the_rate_per_s": {"ωB97M-V": -20.9, "PBE0-D3(BJ)": -18.2, "r²SCAN-D4": -17.1, "ωB97M(2)": -21.4, "CCSD(T)": -20.8}, "spread_across_methods_in_powers_of_ten": 4.3, "in_ωB97M-V": {"set_by": "the products' parting", "ΔH_kJ_per_mol": 355, "log10_of_the_prefactor_of_exp(−ΔH/RT)_per_s": 18.3}}, "300 °C": {"log10_of_the_rate_per_s": {"ωB97M-V": -14.0, "PBE0-D3(BJ)": -11.8, "r²SCAN-D4": -10.9, "ωB97M(2)": -14.4, "CCSD(T)": -14.0}, "spread_across_methods_in_powers_of_ten": 3.5, "in_ωB97M-V": {"set_by": "the products' parting", "ΔH_kJ_per_mol": 354, "log10_of_the_prefactor_of_exp(−ΔH/RT)_per_s": 18.3}}, "400 °C": {"log10_of_the_rate_per_s": {"ωB97M-V": -9.2, "PBE0-D3(BJ)": -7.3, "r²SCAN-D4": -6.6, "ωB97M(2)": -9.6, "CCSD(T)": -9.2}, "spread_across_methods_in_powers_of_ten": 3.0, "in_ωB97M-V": {"set_by": "the products' parting", "ΔH_kJ_per_mol": 354, "log10_of_the_prefactor_of_exp(−ΔH/RT)_per_s": 18.2}}}, "species": [{"species": "In(NMe2)(OH)2", "name": "(dimethylamido)dihydroxoindium", "formula": "C2H8InNO2", "spin": "singlet", "starts_relaxed": {"by the learned potential": 32, "by DFT, until clearly higher": 3}, "in_PBE0-D3(BJ)": {"bonds_to_the_centre": [{"ligand": "NMe2", "count": 1, "distances_Å": {"In–N": 1.988}, "bond_order": 0.92, "relaxed_force_constant_N_per_m": 328, "ligand's_intrinsic_charge_e": -0.31}, {"ligand": "OH", "count": 2, "distances_Å": {"In–O": 1.986}, "bond_order": 0.79, "relaxed_force_constant_N_per_m": 290, "ligand's_intrinsic_charge_e": -0.49}], "angles_degrees": {"N–In–O": [119], "O–In–O": [122]}, "centre's_charge_e": {"intrinsic": 1.29, "Bader": 1.76}, "dipole_moment_D": 0.47, "highest_filled_level_eV": -6.19, "orbital_gap_eV": 4.59, "zero_point_energy_kJ_per_mol": 281.2, "entropy_at_298_K_J_per_mol_K": 413, "strongest_harmonic_infrared_bands_[cm⁻¹,km/mol]": [[248, 110], [596, 188], [779, 129], [2970, 229], [3000, 105]], "atoms_Å": "In 0.000 0.000 0.000; C -2.224 1.131 -1.712; N -1.857 0.190 -0.686; C -2.964 -0.579 -0.181; H -2.668 0.624 -2.581; H -2.964 1.859 -1.347; H -1.356 1.691 -2.064; H -2.641 -1.278 0.592; H -3.443 -1.165 -0.979; H -3.739 0.067 0.257; O 1.436 1.132 -0.774; H 2.300 0.979 -0.390; O 0.370 -1.329 1.428; H 1.289 -1.355 1.698"}}, {"species": "In(NMe2)(OH)", "name": "(dimethylamido)(hydroxo)indium", "formula": "C2H7InNO", "spin": "doublet", "⟨S²⟩_in_ωB97M-V": 0.767, "starts_relaxed": {"by the learned potential": 32, "by DFT, until clearly higher": 1}, "in_PBE0-D3(BJ)": {"bonds_to_the_centre": [{"ligand": "NMe2", "count": 1, "distances_Å": {"In–N": 2.146}, "bond_order": 0.86, "relaxed_force_constant_N_per_m": 64, "ligand's_intrinsic_charge_e": -0.17}, {"ligand": "OH", "count": 1, "distances_Å": {"In–O": 2.024}, "bond_order": 0.81, "relaxed_force_constant_N_per_m": 231, "ligand's_intrinsic_charge_e": -0.5}], "angles_degrees": {"N–In–O": [102]}, "centre's_charge_e": {"intrinsic": 0.67, "Bader": 0.97}, "centre's_intrinsic_spin_population": 0.44, "dipole_moment_D": 2.12, "highest_filled_level_eV": -5.93, "orbital_gap_eV": 2.64, "zero_point_energy_kJ_per_mol": 243.9, "entropy_at_298_K_J_per_mol_K": 386, "strongest_harmonic_infrared_bands_[cm⁻¹,km/mol]": [[273, 76], [534, 122], [706, 68], [2970, 267], [3913, 67]], "atoms_Å": "In 0.000 0.000 0.000; C -1.119 2.090 -1.893; N 0.055 1.849 -1.088; C 1.260 2.265 -1.754; H -1.065 1.647 -2.898; H -2.013 1.721 -1.388; H -1.236 3.174 -2.032; H 2.138 2.038 -1.148; H 1.228 3.353 -1.908; H 1.399 1.810 -2.746; O -1.816 0.090 0.888; H -2.064 -0.687 1.390"}}, {"species": "OH", "name": "hydroxyl radical", "formula": "HO", "smiles": "[OH]", "spin": "doublet", "⟨S²⟩_in_ωB97M-V": 0.753}], "notes_on_the_results": {"doubts": ["The DFT code warned of In(NMe2)(OH) in CCSD(T) (large singles), so that method's value is less sure."]}, "run_times": ["search over shapes, conformers and spins, with the learned potential OrbMol-v2, 3 runs (2 to 14 atoms): 14 to 88 s each on 4 vCPUs (AMD EPYC, Intel Xeon).", "PBE0-D3(BJ) relaxations and vibrations, in the DFT code (14 atoms): 198 s on 8 vCPUs (AMD EPYC).", "single points in four functionals, with PBE0's charges and bond orders, in the DFT code (14 atoms): 64 s on 8 vCPUs (AMD EPYC).", "PBE0-D3(BJ) relaxations and vibrations, in the DFT code, 2 runs (2 to 12 atoms): 5 to 240 s each on 4 vCPUs (AMD EPYC).", "single points in four functionals, with PBE0's charges and bond orders, in the DFT code, 2 runs (2 to 12 atoms): 8 to 95 s each on 4 vCPUs (AMD EPYC).", "PBE0 single points without and with spin–orbit coupling, in the DFT code, 3 runs (2 to 14 atoms): 4 to 45 s each on 4 vCPUs (AMD EPYC).", "CCSD(T) in a triple-zeta basis, and MP2 in a quadruple-zeta one, in the DFT code, 2 runs (12 to 14 atoms): 94 to 467 s each on 16 vCPUs (AMD EPYC).", "CCSD(T) in a triple-zeta basis, and MP2 in a quadruple-zeta one, in the DFT code (2 atoms): 3 s on 4 vCPUs (AMD EPYC).", "PBE0-D3(BJ) single points of the two unrelaxed fragments, in the DFT code (12 atoms): 11 s on 4 vCPUs (AMD EPYC)."]}